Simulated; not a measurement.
{"formula": "Ni2FeGe", "space_group": "F-43m", "property": "relaxed structure and formation energy", "method": {"name": "r²SCAN", "program": "dft", "known_error": "On magnetic metals in our tests, it missed measured formation enthalpies by 0.08 eV per atom and volumes by 2% on average. Its competing phases and elements may have used any of our builds. Put on one zero, their energies agreed within 0.13 meV per atom in nine of ten, but about one magnetic run in fifty ended in another state."}, "notes": ["A learned potential took the relaxation's first steps, and DFT finished it. No distortion of lower symmetry was looked for, except any that an order of spins or orbitals brings, so the crystal may be unstable against one.", "The hull is built from a list of measured and predicted phases of these elements, in the same method. Most of those were relaxed by a learned potential and then loosely by DFT, which in a few left the potential's cell as it was.", "In our tests the cohesive energies of 22 transition metals missed by 0.4 eV per atom on average, and a compound carries its elements' errors in proportion.", "The states at the Fermi level are averaged over about 0.1 eV.", "A label such as Ni1 counts that element's sites, in the structure's order.", "r²SCAN puts the magnetic metals Cr, Fe and Co too low in energy beside many of their compounds, so one that has been made can seem unstable, most of all where that element is among its competing phases. In our tests, the formation energies of CoSb, Co₂P, Zr₂Co, HfCo₂, FeGe, FeSi and Cr₃Si lay about 0.1 to 0.2 eV per atom above measured ones, but those of Pt's alloys with Cr or Fe (CrPt₃, FePt, FePt₃ and Fe₃Pt) lay about as far below.", "r²SCAN can give a metal moments that are too large, or that the real one lacks, and can choose the wrong order."], "values": {"formation_energy_eV_per_atom": -0.091, "energy_above_hull_meV_per_atom": 111, "cohesive_energy_eV_per_atom": 4.55, "band_gap_eV": 0.0, "states_at_fermi_level_per_eV_per_atom": 0.42, "unenhanced_sommerfeld_coefficient_mJ_per_K2_per_mol_of_atoms": 0.99, "density_g_per_cm3": 8.89, "volume_Å3_per_atom": 11.48, "magnetic_order": "ferromagnetic", "kind_of_order_is_decided_in_this_method": true, "net_moment_μB_per_formula_unit": 3.18, "dimensions_of_bonding": 3, "is_polar": false, "nearest_neighbours_Å": {"Ni–Fe": 2.46, "Ni–Ge": 2.46, "Ni–Ni": 2.46}, "neighbours": {"Ni1": "4 Ni at 2.46 Å, 4 Ge at 2.46 Å and 6 Fe at 2.84 Å", "Ni2": "4 Ni at 2.46 Å, 4 Fe at 2.46 Å and 6 Ge at 2.84 Å", "Fe": "10 Ni (4 at 2.46 and 6 at 2.84 Å) and 4 Ge at 2.46 Å", "Ge": "10 Ni (4 at 2.46 and 6 at 2.84 Å) and 4 Fe at 2.46 Å"}, "lowest_mixture_of_other_formulas": [{"formula": "Ni5Ge3", "space_group": "C2/c", "share_of_atoms": 0.562, "formation_energy_eV_per_atom": -0.27, "structure_is_from": "the Materials Project"}, {"formula": "Fe8Ni", "space_group": "I4/mmm", "share_of_atoms": 0.281, "formation_energy_eV_per_atom": -0.044, "structure_is_from": "Alexandria"}, {"formula": "Ni3Ge", "space_group": "Pm-3m", "share_of_atoms": 0.156, "formation_energy_eV_per_atom": -0.244, "structure_is_from": "the Materials Project"}], "energy_above_that_mixture_meV_per_atom": 111}, "measured": ["Measured on Ni2FeGe (alloy, Pm-3m): formation enthalpy -103.2 kJ/mol, or -0.2674 eV/atom (high-temperature direct reaction calorimetry).", "Measured on Ni2FeGe (alloy, Pm-3m): formation enthalpy -103.2 kJ/mol (high-temperature direct reaction calorimetry)."], "structure": {"cell": {"a": 5.684}, "sites": [["Ni", "4a", 0, 0, 0], ["Ni", "4c", 0.25, 0.25, 0.25], ["Fe", "4b", 0.5, 0.5, 0.5], ["Ge", "4d", 0.75, 0.75, 0.75]], "relaxed_in": "r²SCAN", "before_relaxation": {"source": "a calculated one from the Open Quantum Materials Database", "space_group": "F-43m", "cell": {"a": 5.723}, "sites": [["Ni", "4a", 0, 0, 0], ["Ni", "4c", 0.25, 0.25, 0.25], ["Fe", "4b", 0.5, 0.5, 0.5], ["Ge", "4d", 0.75, 0.75, 0.75]]}}, "notes_on_the_results": {"notes": ["The formation energy is relative to ferromagnetic fcc Ni, ferromagnetic bcc Fe and diamond Ge.", "Another structure of this formula, one built by analogy with a form of Co₂FeGe, in space group Fm-3m, lies 50 meV per atom below the crystal. That structure has a formation energy of −0.141 eV per atom and 11.7 Å³ per atom, and is listed with 4 atoms in its primitive cell. On its own mesh of k-points, that structure's gap is zero in r²SCAN."]}, "run_times": {"relaxation_and_ground_state": ["The learned potential PET-OMat, first guess at the structure, which DFT may not use (4 atoms): 11 s on 4 vCPUs (AMD EPYC).", "r²SCAN single point, 8 runs: from 5 s (4 atoms, 1,024 k-points, light settings) to 55 s (16 atoms, 256 k-points, spin-polarised, light settings) on 4 vCPUs (Intel Xeon), summing to 2.9 min.", "r²SCAN single point, 2 runs (16 atoms, spin-polarised): 16 s (256 k-points, light settings) and 59 s (432 k-points) on 16 vCPUs (Intel Xeon).", "r²SCAN relaxation (4 atoms, 9×9×9 k-mesh, spin-polarised, 5 steps): 14 s on 4 vCPUs (Intel Xeon).", "r²SCAN relaxation, 3 runs (spin-polarised, 5 steps): from 15 s (8 atoms, 500 k-points) to 31 s (16 atoms, 256 k-points) on 16 vCPUs (Intel Xeon), summing to 64 s.", "r²SCAN single point with band energies (4 atoms, 17×17×17 k-mesh, bands at 145 k-points, spin-polarised): 34 s on 4 vCPUs (Intel Xeon).", "Together these used 53 vCPU-minutes."]}}